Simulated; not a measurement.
{"material": "amorphous SiO₂/largely crystalline HfO₂ with an oxide layer of 75% Sm and 25% Ga", "family": "dipole layers between amorphous silica and largely crystalline hafnia", "design": {"dopant": "Sm", "codopant": "Ga", "share": 25}, "added_cations_1e14_per_cm2": {"Ga": 1.81, "Sm": 5.44}, "method": "Learned potentials made this structure. NEP89 quenched the two films, and PET-MAD relaxed them, and then, with every mass set to 25 u, melted the middle of the stack at 5000 K, held it at 3200 K for 4.5 ps, cooled it to 1400 K in 9 ps and then to 100 K, and relaxed it. r²SCAN in our DFT code at 500 eV (PAW, Γ point, dipole correction) then relaxed it for up to 12 steps, towards 0.12 eV/Å. Atoms tagged 0 stayed where the potentials put them, and those tagged 2 moved as one body. The undoped stacks' and crystalline oxides' values were calculated beforehand in our DFT code, with the same PAW files. A threshold shift is the vacuum step of a blank, which is the same stack with a layer of HfO₂, less this stack's. The learned potential is poor for open 4f shells, so it melted Y in place of Sm, and only the DFT relaxation tells the two apart. There Sm is trivalent, with its 4f electrons held in the core, so their levels are left out of the gap.", "check_against_measurements": "This method missed its check: for six elements, differences between mean shifts were 0.32 V off, where 0.25 was allowed and predicting no change gives 0.44. That supports a large change's direction, and not its size. The other quantities are unchecked. No measured shift was compared for Ga. No measured shift was compared for Sm.", "limits": "There is no silicon channel, gate metal or fixed charge, and the layer was put at the interface by hand. The potentials have no explicit long-range electrostatics. PET-MAD's energies favour large dipoles more than r²SCAN's do, so it probably exaggerates differences between layers. The slab's free faces can set its gap. The melt's height is fixed by an assumed volume for each oxide, which the added thickness mostly repeats.", "note": "This is one small glass. Its step scatters from glass to glass by 0.6 to 1.2 V, depending on the layer, so only the mean of many is a prediction. A state's shares are as our DFT code divides it among the atoms, and another division would give other shares.", "caution": "Some of these results are doubtful; see the notes after them.", "zero_of_the_shifts": "The blank only adds HfO₂ to HfO₂, which should shift nothing, yet its vacuum step lies 0.26 ± 0.05 V from that of the stack with no layer, for an unknown cause. So the zero of these shifts is unsure by about that much, and those from the blank were mostly more negative than the measured ones.", "threshold_shift_of_all_cells_V": {"mean": -0.354, "standard_error": 0.072, "cells": 126, "mean_from_the_stack_with_no_layer": -0.102}, "r2SCAN": {"vacuum_step_hafnia_less_silica_eV": -1.79, "slab_gap_eV": 3.798, "highest_filled_state_shares": {"Si": 0.03, "O": 0.95, "Hf": 0.0, "Ga": 0.0, "Sm": 0.02}, "lowest_empty_state_shares": {"Si": 0.0, "O": 0.39, "Hf": 0.6, "Ga": 0.0, "Sm": 0.0}, "threshold_shift_V": 0.542, "largest_force_left_eV_per_angstrom": 1.168, "dopants": {"Ga": {"effective_coordination_number": 4.45, "oxygen_bond_angstrom": 1.904, "share_of_its_oxygens_on_Si": 0.11, "share_of_its_oxygens_on_Hf": 0.89}, "Sm": {"effective_coordination_number": 5.37, "oxygen_bond_angstrom": 2.341, "share_of_its_oxygens_on_Si": 0.48, "share_of_its_oxygens_on_Hf": 0.55}}, "Si_O_Si_bridges": 38, "oxygens_on_one_Si": 19, "O_O_bonds": 0}, "structure_from_the_learned_potentials": {"cell_angstrom": [10.5, 10.5, 29.0], "elements": "Si O O O O O O Si O Si O O Si O Si Si O O O O O O O Si O Si Si Si O Si O O Si O Si O O O Si Si O O O O O O Si Si O O O O O O Si Si O O O O O Si Si O O O O Si O Si O Si Hf O O Hf O O Hf Hf Hf O O Hf O O Hf O O O O O O Hf Hf O O Hf O O O O O O O O Hf O O Hf O O Hf Hf O O Hf O O O O O O Hf O Hf O O O Hf O O O Hf Hf Hf Hf O O O O O Hf Hf O O O Ga O Sm Ga O O O Sm O Sm O O Sm Sm O Sm O", "tags": "11101010101011101001100101010110001111101001011000011100110100110100000121111222111222112121221211121112111222122122121122212111121221212121222211111111111111111111", "positions_angstrom": [[4.541, 6.295, 11.772], [4.137, 9.581, 9.558], [0.836, 5.824, 13.744], [4.388, 4.452, 6.072], [2.706, 6.519, 11.832], [7.135, 4.186, 6.005], [2.214, 9.139, 12.063], [8.097, 5.47, 6.38], [1.202, 4.29, 11.622], [2.338, 1.19, 5.816], [6.001, 1.161, 9.78], [5.652, 2.505, 7.449], [5.241, 8.396, 9.457], [7.5, 6.682, 9.938], [8.163, 3.293, 11.659], [0.326, 8.301, 8.441], [6.703, 9.077, 9.708], [5.387, 7.601, 8.05], [7.51, 8.94, 6.983], [0.114, 8.178, 14.471], [4.851, 4.786, 11.412], [2.685, 3.723, 7.784], [7.8, 0.941, 7.574], [0.724, 2.782, 11.147], [9.202, 10.196, 5.428], [4.448, 0.585, 10.103], [0.176, 9.542, 5.759], [1.968, 5.164, 12.744], [9.549, 5.746, 5.68], [1.084, 1.455, 16.12], [8.638, 6.747, 13.561], [5.148, 8.707, 5.788], [6.307, 1.23, 8.221], [0.181, 9.492, 7.373], [1.621, 7.926, 11.277], [5.411, 6.629, 13.136], [9.389, 8.382, 9.265], [4.815, 7.386, 10.63], [7.374, 5.243, 9.169], [5.132, 10.328, 6.044], [6.893, 2.311, 11.936], [1.743, 5.409, 5.844], [5.978, 4.854, 8.286], [1.487, 1.713, 12.033], [0.517, 6.892, 7.651], [3.442, 1.682, 9.484], [4.763, 9.294, 15.633], [0.481, 6.482, 6.077], [0.49, 7.967, 5.291], [2.345, 2.781, 5.359], [3.814, 0.568, 5.499], [0.192, 7.383, 11.857], [1.445, 8.188, 9.659], [9.596, 2.624, 11.268], [2.765, 4.144, 6.214], [6.256, 7.944, 6.719], [7.745, 4.192, 10.346], [4.899, 0.192, 16.53], [8.501, 5.274, 7.956], [3.443, 9.485, 14.677], [6.557, 0.323, 5.381], [7.849, 10.387, 6.312], [10.231, 7.009, 13.394], [8.153, 8.896, 11.666], [1.267, 0.123, 5.187], [1.049, 2.64, 9.537], [5.297, 0.058, 7.67], [2.272, 2.344, 8.53], [1.971, 1.234, 7.4], [5.749, 4.013, 6.895], [7.004, 6.656, 6.1], [8.054, 8.224, 10.2], [9.968, 2.275, 23.378], [4.122, 9.658, 19.027], [4.104, 3.737, 16.124], [8.394, 7.746, 18.055], [10.02, 3.925, 19.189], [3.57, 4.024, 23.805], [2.127, 7.523, 22.283], [4.718, 5.772, 23.371], [4.22, 5.506, 16.775], [1.959, 3.854, 20.174], [10.028, 7.465, 19.227], [9.966, 5.774, 23.387], [5.968, 5.773, 21.786], [6.01, 0.522, 23.752], [8.312, 0.577, 18.288], [7.147, 2.383, 18.142], [8.818, 7.526, 23.813], [4.47, 1.778, 13.892], [8.821, 0.531, 23.813], [8.695, 1.086, 16.438], [8.819, 4.023, 23.808], [4.717, 9.27, 23.377], [5.861, 9.133, 19.723], [0.717, 9.268, 21.801], [7.1, 9.366, 18.161], [6.909, 7.056, 14.513], [1.89, 9.194, 17.903], [0.761, 4.026, 23.751], [1.968, 7.716, 20.118], [2.541, 6.298, 17.719], [5.24, 4.733, 18.288], [3.245, 9.271, 21.989], [7.293, 7.604, 20.112], [7.61, 5.861, 18.15], [0.5, 9.32, 19.482], [8.497, 2.276, 21.989], [0.761, 0.524, 23.751], [7.383, 7.525, 22.28], [4.179, 2.035, 18.88], [3.57, 7.522, 23.804], [9.968, 9.274, 23.388], [6.258, 5.835, 19.659], [8.496, 9.277, 22.002], [3.242, 5.773, 21.988], [8.716, 2.554, 14.781], [0.724, 2.273, 21.796], [6.932, 4.024, 20.245], [6.818, 0.563, 20.066], [0.716, 5.777, 21.799], [3.248, 2.272, 21.994], [6.011, 4.029, 23.752], [5.904, 2.376, 19.695], [3.57, 0.521, 23.808], [3.015, 0.647, 18.193], [8.77, 4.104, 16.093], [8.336, 3.854, 13.196], [2.735, 1.412, 16.174], [7.384, 0.526, 22.285], [9.746, 0.658, 19.714], [8.495, 5.776, 21.998], [6.01, 7.519, 23.747], [7.09, 4.105, 16.905], [7.381, 4.026, 22.279], [0.558, 2.412, 19.681], [4.716, 2.273, 23.384], [1.9, 0.485, 19.999], [5.97, 2.279, 21.801], [3.199, 4.586, 13.546], [0.76, 7.525, 23.761], [5.971, 9.269, 21.794], [2.132, 4.022, 22.279], [2.133, 0.522, 22.28], [1.008, 1.632, 17.785], [8.176, 7.779, 16.065], [8.317, 0.687, 13.841], [4.621, 1.962, 15.689], [4.228, 7.957, 16.505], [1.852, 8.505, 15.751], [3.188, 7.885, 18.682], [0.756, 10.418, 15.623], [0.247, 2.41, 15.154], [9.625, 9.464, 17.806], [0.858, 5.646, 19.47], [4.615, 0.416, 11.691], [5.259, 3.676, 13.247], [6.11, 8.95, 14.741], [6.084, 5.686, 15.763], [6.903, 0.168, 12.22], [9.128, 9.747, 15.273], [6.534, 2.835, 15.382], [2.862, 0.461, 13.017], [4.851, 7.284, 19.354]]}, "structure_after_r2SCAN": {"cell_angstrom": [10.5, 10.5, 29.0], "elements": "Si O O O O O O Si O Si O O Si O Si Si O O O O O O O Si O Si Si Si O Si O O Si O Si O O O Si Si O O O O O O Si Si O O O O O O Si Si O O O O O Si Si O O O O Si O Si O Si Hf O O Hf O O Hf Hf Hf O O Hf O O Hf O O O O O O Hf Hf O O Hf O O O O O O O O Hf O O Hf O O Hf Hf O O Hf O O O O O O Hf O Hf O O O Hf O O O Hf Hf Hf Hf O O O O O Hf Hf O O O Ga O Sm Ga O O O Sm O Sm O O Sm Sm O Sm O", "tags": "11101010101011101001100101010110001111101001011000011100110100110100000121111222111222112121221211121112111222122122121122212111121221212121222211111111111111111111", "positions_angstrom": [[4.342, 6.191, 11.6], [4.038, 9.53, 9.393], [0.69, 5.748, 13.631], [4.388, 4.452, 6.072], [2.539, 6.33, 11.681], [7.135, 4.186, 6.005], [1.943, 8.747, 12.334], [8.097, 5.47, 6.38], [1.166, 3.995, 11.722], [2.338, 1.19, 5.816], [5.946, 1.088, 9.774], [5.652, 2.505, 7.449], [5.162, 8.365, 9.437], [7.447, 6.667, 9.924], [8.203, 3.218, 11.482], [0.326, 8.301, 8.441], [6.613, 9.029, 9.83], [5.387, 7.601, 8.05], [7.51, 8.94, 6.983], [-0.224, 7.995, 14.065], [4.598, 4.674, 11.247], [2.685, 3.723, 7.784], [7.8, 0.941, 7.574], [0.647, 2.57, 11.035], [9.202, 10.196, 5.428], [4.351, 0.51, 9.978], [0.176, 9.542, 5.759], [1.868, 5.041, 12.721], [9.549, 5.746, 5.68], [1.107, 1.203, 15.626], [8.384, 6.44, 13.208], [5.148, 8.707, 5.788], [6.307, 1.23, 8.221], [0.181, 9.492, 7.373], [1.461, 7.727, 11.243], [5.198, 6.58, 12.934], [9.358, 8.374, 9.249], [4.589, 7.312, 10.494], [7.366, 5.247, 9.136], [5.132, 10.328, 6.044], [6.863, 2.393, 11.822], [1.743, 5.409, 5.844], [5.978, 4.854, 8.286], [1.367, 1.388, 11.791], [0.517, 6.892, 7.651], [3.446, 1.714, 9.45], [5.011, 9.105, 15.225], [0.481, 6.482, 6.077], [0.49, 7.967, 5.291], [2.345, 2.781, 5.359], [3.814, 0.568, 5.499], [0.013, 7.042, 11.561], [1.427, 8.21, 9.679], [9.522, 2.406, 11.005], [2.765, 4.144, 6.214], [6.256, 7.944, 6.719], [7.776, 4.174, 10.248], [5.015, -0.008, 16.162], [8.501, 5.274, 7.956], [3.592, 9.101, 14.456], [6.557, 0.323, 5.381], [7.849, 10.387, 6.312], [9.953, 6.754, 13.082], [8.155, 8.783, 11.71], [1.267, 0.123, 5.187], [1.02, 2.654, 9.46], [5.297, 0.058, 7.67], [2.272, 2.344, 8.53], [1.971, 1.234, 7.4], [5.749, 4.013, 6.895], [7.004, 6.656, 6.1], [8.041, 8.183, 10.223], [9.894, 2.106, 22.858], [4.073, 9.421, 18.477], [4.235, 3.386, 15.619], [8.332, 7.621, 17.632], [9.951, 3.606, 18.719], [3.496, 3.855, 23.284], [2.054, 7.354, 21.762], [4.645, 5.603, 22.85], [4.246, 5.248, 16.044], [1.95, 3.676, 19.65], [9.968, 7.323, 18.793], [9.892, 5.606, 22.866], [5.894, 5.604, 21.265], [5.936, 0.353, 23.232], [8.342, 0.443, 17.856], [7.14, 2.191, 17.7], [8.745, 7.357, 23.293], [4.726, 1.526, 13.557], [8.748, 0.362, 23.292], [8.906, 1.022, 16.083], [8.746, 3.854, 23.288], [4.643, 9.101, 22.856], [5.816, 8.984, 19.209], [0.644, 9.099, 21.281], [7.082, 9.272, 17.676], [6.757, 6.956, 14.236], [1.852, 9.0, 17.355], [0.687, 3.857, 23.23], [1.923, 7.512, 19.593], [2.645, 6.334, 16.912], [5.176, 4.67, 17.687], [3.172, 9.102, 21.468], [7.207, 7.454, 19.596], [7.59, 5.708, 17.722], [0.496, 9.16, 18.944], [8.423, 2.107, 21.468], [0.688, 0.356, 23.231], [7.309, 7.356, 21.759], [4.192, 1.797, 18.288], [3.496, 7.354, 23.283], [9.895, 9.105, 22.868], [6.151, 5.679, 19.133], [8.422, 9.108, 21.481], [3.168, 5.604, 21.467], [8.914, 2.488, 14.443], [0.651, 2.105, 21.275], [6.815, 3.86, 19.718], [6.79, 0.39, 19.6], [0.642, 5.609, 21.279], [3.175, 2.103, 21.474], [5.937, 3.861, 23.231], [5.859, 2.175, 19.198], [3.497, 0.352, 23.287], [3.03, 0.404, 17.581], [8.91, 4.032, 15.794], [8.607, 3.805, 12.932], [2.756, 1.1, 15.576], [7.31, 0.357, 21.764], [9.766, 0.482, 19.259], [8.421, 5.607, 21.478], [5.936, 7.35, 23.227], [7.205, 3.964, 16.526], [7.307, 3.857, 21.759], [0.616, 2.168, 19.171], [4.643, 2.104, 22.863], [1.908, 0.292, 19.492], [5.897, 2.11, 21.28], [3.138, 4.729, 13.661], [0.686, 7.356, 23.24], [5.897, 9.1, 21.274], [2.058, 3.854, 21.758], [2.06, 0.353, 21.76], [1.075, 1.381, 17.278], [8.088, 7.559, 15.692], [8.42, 0.793, 13.442], [5.0, 1.715, 15.331], [5.097, 7.614, 15.881], [1.71, 8.11, 15.062], [3.136, 7.704, 18.188], [0.751, 10.219, 15.006], [0.437, 2.314, 14.701], [9.595, 9.297, 17.345], [0.736, 5.422, 18.873], [4.379, 0.228, 11.535], [5.349, 3.662, 13.11], [6.321, 9.075, 14.24], [6.138, 5.24, 15.129], [6.692, 0.163, 12.115], [8.941, 9.634, 14.778], [6.751, 2.581, 15.066], [2.761, 0.327, 13.048], [4.767, 7.133, 18.938]]}, "notes_on_the_results": {"known_limit": "Where our DFT code holds a lanthanide's 4f shell in the core, it uses pslibrary's PAW files with an added f projector. That projector was set by agreement with VASP, so a repeat in VASP isn't wholly independent. "}, "run_times": ["melt and quench of 2 cells with the learned potential PET-MAD, 64 runs (164 atoms): 3,313 to 5,301 s each on 4 vCPUs (AMD EPYC, Intel Xeon).", "r²SCAN relaxation in our DFT code, 128 runs (164 atoms): 157 to 1,051 s each on 16 vCPUs (AMD EPYC, Intel Xeon).", "HSE06 single point in our DFT code, 4 runs (164 atoms): 526 to 1,251 s each on 16 vCPUs (AMD EPYC, Intel Xeon)."]}